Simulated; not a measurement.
{"material": "amorphous Co₆₂P₂₄Y₈Si₆", "nominal_atomic_percent": {"Co": 62.0, "P": 24.0, "Si": 6.0, "Y": 8.0}, "how_its_cells_were_made": "The learned potential PET-OMat-S 1.0 cooled 4 melts of about 100 atoms (starting temperature 2000 to 2300 K) at 22 to 26 K/ps, with its pressure corrected to DFT's, to 45% of their starting temperature, and then to 300 K in a few ps. VASP, in r²SCAN at one k-point, with collinear spin from a ferromagnetic start, then relaxed each glass's atoms and volume at 0 K. So fast a quench leaves more disorder than a real glass has, and the composition may really crystallise or unmix.", "cell": "Number 1 of 4. One cell's values scatter about the glass's.", "atoms_in_the_cell": {"Co": 62, "P": 24, "Si": 6, "Y": 8}, "structure": {"method": "A learned potential's quench, relaxed in r²SCAN by VASP.", "cubic_cell_side_angstrom": 10.718, "positions_angstrom": {"Co": [[5.58, 8.04, 6.38], [9.53, 2.26, 6.03], [1.21, 8.29, 2.3], [5.86, 5.86, 5.17], [4.85, 9.69, 8.15], [4.23, 7.3, 8.38], [5.33, 8.91, 10.49], [0.71, 10.03, 4.01], [0.59, 7.38, 10.65], [0.86, 9.2, 6.41], [3.9, 8.15, 1.88], [4.78, 0.75, 10.17], [2.77, 10.4, 2.55], [9.9, 7.23, 5.86], [1.22, 9.95, 0.57], [8.46, 2.91, 2.08], [1.27, 2.07, 6.9], [8.49, 9.12, 9.15], [8.47, 7.65, 2.1], [7.63, 9.64, 3.3], [5.32, 8.37, 4.03], [7.75, 4.68, 3.86], [5.65, 1.57, 7.93], [9.21, 9.82, 5.5], [7.37, 3.79, 6.5], [1.27, 7.64, 4.65], [2.0, 1.69, 3.71], [2.04, 4.55, 7.34], [2.72, 10.61, 9.29], [7.44, 7.27, 0.05], [9.6, 4.71, 5.7], [5.01, 10.57, 5.77], [4.4, 4.55, 8.28], [5.12, 3.13, 10.05], [7.83, 8.03, 6.89], [3.18, 2.29, 8.59], [6.26, 3.83, 1.79], [2.29, 6.81, 6.79], [0.2, 2.83, 2.29], [6.36, 5.96, 7.65], [2.29, 6.08, 9.36], [0.69, 7.41, 8.27], [1.59, 4.75, 0.8], [3.41, 8.6, 5.86], [7.97, 4.01, 10.61], [9.61, 5.99, 0.47], [7.69, 7.42, 4.39], [6.98, 1.62, 0.45], [2.8, 8.28, 10.17], [6.16, 6.34, 2.72], [2.54, 0.14, 5.47], [7.62, 9.77, 0.73], [0.83, 3.29, 9.29], [9.62, 1.06, 3.65], [8.98, 2.93, 8.55], [9.81, 9.8, 2.02], [9.88, 0.41, 7.65], [5.35, 10.67, 1.91], [4.2, 2.84, 3.03], [0.47, 9.52, 9.11], [7.19, 10.39, 7.26], [0.99, 3.7, 4.79]], "P": [[9.48, 3.23, 4.05], [0.28, 0.64, 5.61], [4.1, 0.8, 3.9], [2.93, 4.07, 9.82], [5.05, 2.13, 1.22], [3.59, 0.59, 7.33], [2.34, 6.77, 1.08], [7.82, 5.45, 1.63], [9.52, 8.55, 0.25], [2.14, 3.7, 2.86], [0.66, 0.6, 2.24], [7.83, 1.69, 7.28], [10.63, 3.71, 7.33], [3.53, 10.01, 0.57], [10.26, 3.83, 0.33], [7.91, 5.97, 6.01], [5.58, 4.27, 3.79], [9.73, 8.81, 7.48], [4.28, 5.92, 6.63], [2.92, 8.76, 3.81], [0.83, 5.74, 5.61], [8.02, 0.66, 2.13], [1.02, 1.12, 8.87], [6.91, 9.52, 5.29]], "Si": [[6.51, 7.96, 8.75], [6.2, 8.39, 1.84], [6.74, 10.6, 9.5], [2.52, 8.88, 7.95], [9.86, 8.39, 3.83], [6.72, 3.89, 8.67]], "Y": [[6.87, 1.67, 4.49], [10.5, 5.64, 2.97], [5.01, 5.93, 0.07], [3.9, 2.99, 5.87], [3.32, 5.98, 3.76], [9.12, 5.88, 8.56], [9.64, 1.02, 10.56], [2.39, 1.94, 0.65]]}}, "density": {"method": "The volume that VASP's r²SCAN gave after the learned potential's quench.", "known_error": "Against 31 measured amorphous metals it was 3% high on average, and its root-mean-square error in a change was 9%.", "g_per_cm3": 7.12}}